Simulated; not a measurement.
{"formula": "Ca3Ga3TaSi2O14", "space_group": "P321", "property": "surface energy and band edges", "of": {"face": "(0 1 -1 1)", "terminations": ["Ca, with 2 O at 0.16 Å beneath it as cut", "O, with Ga at 0.51 Å beneath it as cut"]}, "method": {"name": "r²SCAN on a slab", "program": "dft"}, "notes": ["The cut breaks 12.9 Ca–O (2.35 to 2.87 Å), 2.9 Ga–O (1.83 Å), 1.4 Si–O (1.65 Å) and 1.4 Ta–O (1.98 Å) bonds per nm², for the two new faces together.", "The slab's two sides differ, so its energy and stress are their means, and any pair of numbers is in the order of the terminations.", "The slab is bare and stoichiometric. A learned potential (PET-OMat) chose its cut.", "The values leave out spin–orbit coupling.", "The remaining notes are on the crystal's structure and ground state.", "In a wide-gap oxide of Ti, V, Nb, Ta, Mo or W, the gap in r²SCAN is typically 0 to 15% below the measured edge of absorption, by our tests."], "caution": "Some of these results are doubtful; see the notes after them.", "values": {"mean_surface_energy_J_per_m2": null, "ionisation_energy_eV": null, "electron_affinity_eV": null}, "structure": {"cell": {"a": 8.105, "c": 4.978}, "sites": [["Ca", "3e", 0.4235, 0, 0], ["Ga", "3f", 0.7448, 0, 0.5], ["Ta", "1a", 0, 0, 0], ["Si", "2d", "1/3", "2/3", 0.5511], ["O", "2d", "1/3", "2/3", 0.2304], ["O", "6g", 0.0846, 0.2252, 0.2361], ["O", "6g", 0.1554, 0.679, 0.6903]], "relaxed_in": "r²SCAN", "starting_structure": "a measured one from the Crystallography Open Database", "slab": {"atoms": 115, "thickness_A": 20.3, "surface_cell": {"a": 8.11, "b": 9.51, "gamma": 115.2}}}, "ground_state": {"method": "r²SCAN", "program": "dft", "energy_above_hull_meV_per_atom": 4, "magnetic_order": "none"}, "notes_on_the_results": {"notes": ["As cut, the slab has an electric field inside, from a polar cut or from charge that passes between its sides, and it wasn't relaxed. Another termination of this face needn't have one. Such a field tilts a slab's levels, and makes its energy depend on its thickness. So its figures are unreliable, and none is given as a value."], "on_the_method": {"known_error": "None applies, since it gives no value."}}, "run_times": {"this_property": ["The learned potential PET-OMat, first guess at the structure, which DFT may not use (23 atoms): 11 s on 4 vCPUs (AMD EPYC).", "The learned potential PET-OMat, screening and relaxations of candidate slabs, 5 runs (at most 128 atoms): from 2.2 min (1 face) to 8.9 min (13 faces) on 16 vCPUs, summing to 20 min.", "r²SCAN relaxation in a fixed cell (46 atoms, 8 k-points, cell with vacuum, 7 steps): 1.7 min on 4 vCPUs (Intel Xeon 6975P-C).", "r²SCAN single point, 3 runs: from 28 s (23 atoms, 72 k-points) to 80 s (23 atoms, 60 k-points) on 4 vCPUs, summing to 2.8 min.", "r²SCAN relaxation in a fixed cell, 4 runs (cell with vacuum): from 66 s (69 atoms, 8 k-points, 7 steps) to 17 min (115 atoms, 24 k-points, 8 steps) on 16 vCPUs (Intel Xeon), summing to 25 min.", "r²SCAN single point, 20 runs: from 49 s (69 atoms, 10 k-points, cell with vacuum) to 16 min (115 atoms, 44 k-points, cell with vacuum) on 16 vCPUs (Intel Xeon), summing to 1.9 h.", "r²SCAN single point, 4 runs: from 21 s (23 atoms, 60 k-points) to 70 s (46 atoms, 6 k-points, cell with vacuum) on 4 vCPUs (Intel Xeon), summing to 2.7 min.", "r²SCAN single point with band energies (69 atoms, 15 k-points, bands at 22 k-points, cell with vacuum): 2.1 min on 16 vCPUs (Intel Xeon).", "r²SCAN single point with band energies, 2 runs (23 atoms, 36 k-points, bands at 1 k-point): 24 s each on 4 vCPUs (Intel Xeon).", "HSE06 single point with band energies (23 atoms, 36 k-points, bands at 5 k-points): 36 s on 16 vCPUs (AMD EPYC).", "HSE06 single point, 2 runs (cell with vacuum): 87 s (46 atoms, 6 k-points) and 5.2 min (69 atoms, 10 k-points) on 16 vCPUs (Intel Xeon).", "Together these used 45 vCPU-hours.", "These runs were for 7 cuts of its faces together."]}}